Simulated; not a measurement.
{"formula": "Ag5SbS4", "space_group": "Cmc2_1", "property": "the gap in a hybrid that is tuned to an exact condition in this crystal", "method": {"name": "an optimally tuned hybrid, starting from the crystal as relaxed in r²SCAN", "program": "Our DFT code; Quantum ESPRESSO 7.5 and the patched development version 8.0dev_s227 for the tuning; Wannier90 4.0.3", "run_in": "an optimally tuned hybrid with spin–orbit coupling", "in_general": "It is a PBE-based variant of Wing et al.'s hybrid (arXiv:2012.03278). Exact exchange has a share 1/ε∞ at long range. At short range it is tuned until removing an electron from a valence Wannier function costs its level's depth. Elements beyond Ni bring spin–orbit coupling. On 16 simple solids' measured cells, ours missed measured gaps by 0.13 eV on average, 0.4 at worst, allowing for omitted zero-point motion. Quantum ESPRESSO gives the energies, Wannier90 the function, pydefect the images' term and our DFT code the bands. Our own scripts find the share and the function's level and spread, and take spin–orbit coupling and off-mesh edges from a simpler hybrid.", "caveats": ["With r²SCAN's permittivity in place of a hybrid's, this version's gaps lay 0.1 eV under the published method's on average in 16 solids, and 0.3 eV under at most."]}, "notes": ["The crystal as relaxed in r²SCAN was calculated, with no atom moved, in a hybrid based on PBE whose share of exact exchange changes smoothly with the distance between electrons, from one value to another, and is half-way at 1.3 Å. That distance, set by a range parameter of 0.2 per bohr, is held fixed. Quantum ESPRESSO and Wannier90 tuned the share, and our DFT code gave the bands."], "caution": "Some of these results are doubtful; see the notes after them.", "structure": {"cell": {"a": 7.79, "b": 12.387, "c": 8.811}, "sites": [["Ag", "4a", 0, 0.1426, 0], ["Ag", "8b", 0.1927, 0.0592, 0.3485], ["Ag", "8b", 0.1845, 0.3776, 0.161], ["Sb", "4a", 0, 0.3267, 0.5645], ["S", "4a", 0, 0.0254, 0.6522], ["S", "4a", 0, 0.4843, 0.9713], ["S", "8b", 0.2318, 0.2659, 0.3974]], "relaxed_in": "r²SCAN", "starting_structure": "a measured one from the Crystallography Open Database"}, "values": {"band_gap_by_the_optimally_tuned_hybrid_in_eV": 1.6, "excess_of_the_least_direct_gap_over_the_band_gap_by_the_optimally_tuned_hybrid_in_eV": 0, "tuned_share_of_exact_exchange_at_short_range_in_%": 22.5, "spread_of_the_Wannier_function_that_it's_tuned_on_in_Å²": 2.45}, "notes_on_the_results": {"notes": ["At long range the share is 11.5%, the inverse of the electronic permittivity, which by perturbation theory in r²SCAN is 8.71, the mean of the principal values 8.52, 8.57 and 9.05.", "The share at short range was tuned on a Wannier function of the topmost isolated valence bands (37 per formula unit). Of the functions nearest to S, which make up 67% of the levels near the valence top, it had the highest mean level in a first trial. Its centre is at S, and its spread is 2.45 Å². The functions nearest to Ag make up 33%, and tuning on one of them could move the gap by a few tenths of an eV or more.", "In exact theory, taking an electron out of the highest filled level costs just that level's depth. A solid's bands are too spread out to show whether a hybrid obeys this, so it is asked of the function. In a cell of 60 atoms, with 0.22 eV added for the hole's periodic images, taking the electron out cost 0.03 eV more than the depth at a share of 21%, and 0.04 eV less than the depth at a share of 25%. A straight line through those gives the tuned share, 22.5%. An error of a tenth in the images' term would move that by 1.2 points.", "Band gap in the tuned hybrid, with spin–orbit coupling: 1.60 eV, direct, at Γ. Without the coupling the band gap is 1.62 eV. The change that the coupling makes was found on a coarser k-mesh."]}, "run_times": {"this_calculation": ["Our DFT code, r²SCAN DFPT permittivity and Born charges with their ground state (20 atoms, 60 k-points, further k-points of its own for the field's response): 3.0 min on 16 vCPUs (AMD EPYC).", "pydefect, image-charge correction: 2 s on 4 vCPUs (Intel Xeon).", "Our DFT code, PBE-based global hybrid single point with band energies, 2 runs (20 atoms): 90 s (16 k-points, bands at 3 k-points) and 8.0 min (45 k-points, bands at 5 k-points) on 16 vCPUs (AMD EPYC).", "Our DFT code, range-separated hybrid single point, 2 runs (20 atoms): 61 s (16 k-points) and 2.3 min (45 k-points) on 16 vCPUs (AMD EPYC).", "Our DFT code, r²SCAN+SOC single point with band energies (20 atoms, 16 k-points, with a search for the band edges over many further k-points): 33 s on 16 vCPUs (AMD EPYC).", "Our DFT code, PBE-based global hybrid+SOC single point with band energies (20 atoms, 16 k-points, bands at 1 k-point): 8.1 min on 16 vCPUs (AMD EPYC)."]}}